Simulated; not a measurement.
{"series": "Ions by the loss of NiPr2 from Al(NiPr2)X2, in the gas", "what_changes": "the ligand X", "about": "These values are gathered from the members' own records, and the series may have further members that aren't given here. A pair of members is compared in the methods that have both. The methods disagree on it if two put it in opposite orders, each by more than any stated margin, and it's otherwise too close to tell if one is within that margin. Signs are counted likewise. A percentage is null where the mean size is within the margin. Agreement between methods doesn't show that they're right.", "quantities": [{"quantity": "the threshold at 0 K of dissociative attachment, with the electron on what is lost, in eV", "methods_and_checks": ["A threshold is the least energy that an electron has to bring for the parts at rest, with no barrier or resonance calculated, and a negative one means that the step gives out energy. Single points in PySCF, in a triple-zeta basis with diffuse functions (quadruple zeta for CCSD(T)), on ωB97X-D3(BJ) structures, with a shared spin–orbit shift and, unless the value is vertical, zero-point energy. A member may never have been made. Each ion has the lowest form that any start reached. Other isomers weren't searched for, and may lie lower. Thresholds of attachment aren't checked against measurements."], "members": [{"member": "e⁻ + AlH2(NiPr2) → AlH2 + NiPr2⁻ (X = H)", "ωB97M-V": 3.31, "PBE0-D3(BJ)": 3.13, "r²SCAN-D4": 3.02, "B2GP-PLYP-D3(BJ)": 3.26, "CCSD(T)": 3.22}, {"member": "e⁻ + AlMe2(NiPr2) → AlMe2 + NiPr2⁻ (X = Me)", "ωB97M-V": 3.34, "PBE0-D3(BJ)": 3.12, "r²SCAN-D4": 3.01, "B2GP-PLYP-D3(BJ)": 3.25}, {"member": "e⁻ + AlCl2(NiPr2) → AlCl2 + NiPr2⁻ (X = Cl)", "ωB97M-V": 3.27, "PBE0-D3(BJ)": 3.09, "r²SCAN-D4": 2.96, "B2GP-PLYP-D3(BJ)": 3.23}], "agreement": {"margin": 0.05, "all methods": {"on_each_member's_sign": {"agree": 3, "disagree": 0}, "on_each_pair's_order": {"agree": 0, "disagree": 0, "too_close_to_tell": 3}}, "PBE0-D3(BJ) against ωB97M-V": {"on_each_member's_sign": {"agree": 3, "disagree": 0}, "on_each_pair's_order": {"agree": 0, "disagree": 0, "too_close_to_tell": 3}, "mean_difference": -0.193, "mean_absolute_difference_as_percent_of_the_mean_size": 5.8, "mean_absolute_difference_in_changes_between_members_as_percent_of_their_mean_size": null}, "r²SCAN-D4 against ωB97M-V": {"on_each_member's_sign": {"agree": 3, "disagree": 0}, "on_each_pair's_order": {"agree": 0, "disagree": 0, "too_close_to_tell": 3}, "mean_difference": -0.31, "mean_absolute_difference_as_percent_of_the_mean_size": 9.4, "mean_absolute_difference_in_changes_between_members_as_percent_of_their_mean_size": null}, "B2GP-PLYP-D3(BJ) against ωB97M-V": {"on_each_member's_sign": {"agree": 3, "disagree": 0}, "on_each_pair's_order": {"agree": 0, "disagree": 0, "too_close_to_tell": 3}, "mean_difference": -0.06, "mean_absolute_difference_as_percent_of_the_mean_size": 1.8, "mean_absolute_difference_in_changes_between_members_as_percent_of_their_mean_size": null}}}, {"quantity": "the threshold at 0 K of dissociative ionisation, in eV", "methods_and_checks": ["A threshold is the least energy that an electron has to bring for the parts at rest, with no barrier or resonance calculated, and a negative one means that the step gives out energy. Single points in PySCF, in a triple-zeta basis with diffuse functions (quadruple zeta for CCSD(T)), on ωB97X-D3(BJ) structures, with a shared spin–orbit shift and, unless the value is vertical, zero-point energy. A member may never have been made. Each ion has the lowest form that any start reached. Other isomers weren't searched for, and may lie lower. The check that follows covers only the members that are marked as within it. On 16 measured thresholds of dissociative ionisation (of halomethanes, three hydrides and three carbonyls), ωB97M-V is off by a mean of 0.25 eV (2.1%), which passes the limit of 3% that was set beforehand, as do its trends."], "members": [{"member": "e⁻ + AlH2(NiPr2) → AlH2⁺ + NiPr2 + 2 e⁻ (X = H)", "ωB97M-V": 11.02, "PBE0-D3(BJ)": 10.98, "r²SCAN-D4": 10.96, "B2GP-PLYP-D3(BJ)": 11.06, "CCSD(T)": 11.14}, {"member": "e⁻ + AlMe2(NiPr2) → AlMe2⁺ + NiPr2 + 2 e⁻ (X = Me)", "ωB97M-V": 10.07, "PBE0-D3(BJ)": 9.96, "r²SCAN-D4": 9.93, "B2GP-PLYP-D3(BJ)": 10.1}, {"member": "e⁻ + AlCl2(NiPr2) → AlCl2⁺ + NiPr2 + 2 e⁻ (X = Cl)", "ωB97M-V": 11.74, "PBE0-D3(BJ)": 11.67, "r²SCAN-D4": 11.57, "B2GP-PLYP-D3(BJ)": 11.78}], "agreement": {"margin": 0.05, "all methods": {"on_each_member's_sign": {"agree": 3, "disagree": 0}, "on_each_pair's_order": {"agree": 3, "disagree": 0}}, "PBE0-D3(BJ) against ωB97M-V": {"on_each_member's_sign": {"agree": 3, "disagree": 0}, "on_each_pair's_order": {"agree": 3, "disagree": 0}, "mean_difference": -0.0733, "mean_absolute_difference_as_percent_of_the_mean_size": 0.7, "mean_absolute_difference_in_changes_between_members_as_percent_of_their_mean_size": 4.2}, "r²SCAN-D4 against ωB97M-V": {"on_each_member's_sign": {"agree": 3, "disagree": 0}, "on_each_pair's_order": {"agree": 3, "disagree": 0}, "mean_difference": -0.123, "mean_absolute_difference_as_percent_of_the_mean_size": 1.1, "mean_absolute_difference_in_changes_between_members_as_percent_of_their_mean_size": 6.6}, "B2GP-PLYP-D3(BJ) against ωB97M-V": {"on_each_member's_sign": {"agree": 3, "disagree": 0}, "on_each_pair's_order": {"agree": 3, "disagree": 0}, "mean_difference": 0.0367, "mean_absolute_difference_as_percent_of_the_mean_size": 0.3, "mean_absolute_difference_in_changes_between_members_as_percent_of_their_mean_size": 0.6}}}, {"quantity": "the threshold at 0 K of dissociative attachment, with the electron on what remains, in eV", "methods_and_checks": ["A threshold is the least energy that an electron has to bring for the parts at rest, with no barrier or resonance calculated, and a negative one means that the step gives out energy. Single points in PySCF, in a triple-zeta basis with diffuse functions (quadruple zeta for CCSD(T)), on ωB97X-D3(BJ) structures, with a shared spin–orbit shift and, unless the value is vertical, zero-point energy. A member may never have been made. Each ion has the lowest form that any start reached. Other isomers weren't searched for, and may lie lower. Thresholds of attachment aren't checked against measurements."], "members": [{"member": "e⁻ + AlH2(NiPr2) → AlH2⁻ + NiPr2 (X = H)", "ωB97M-V": 2.94, "PBE0-D3(BJ)": 2.77, "r²SCAN-D4": 2.74, "B2GP-PLYP-D3(BJ)": 3.07, "CCSD(T)": 2.92}, {"member": "e⁻ + AlMe2(NiPr2) → AlMe2⁻ + NiPr2 (X = Me)", "ωB97M-V": 3.15, "PBE0-D3(BJ)": 2.99, "r²SCAN-D4": 2.95, "B2GP-PLYP-D3(BJ)": 3.19}, {"member": "e⁻ + AlCl2(NiPr2) → AlCl2⁻ + NiPr2 (X = Cl)", "ωB97M-V": 1.58, "PBE0-D3(BJ)": 1.5, "r²SCAN-D4": 1.52, "B2GP-PLYP-D3(BJ)": 1.72}], "agreement": {"margin": 0.05, "all methods": {"on_each_member's_sign": {"agree": 3, "disagree": 0}, "on_each_pair's_order": {"agree": 3, "disagree": 0}}, "PBE0-D3(BJ) against ωB97M-V": {"on_each_member's_sign": {"agree": 3, "disagree": 0}, "on_each_pair's_order": {"agree": 3, "disagree": 0}, "mean_difference": -0.137, "mean_absolute_difference_as_percent_of_the_mean_size": 5.3, "mean_absolute_difference_in_changes_between_members_as_percent_of_their_mean_size": 5.7}, "r²SCAN-D4 against ωB97M-V": {"on_each_member's_sign": {"agree": 3, "disagree": 0}, "on_each_pair's_order": {"agree": 3, "disagree": 0}, "mean_difference": -0.153, "mean_absolute_difference_as_percent_of_the_mean_size": 6.0, "mean_absolute_difference_in_changes_between_members_as_percent_of_their_mean_size": 8.9}, "B2GP-PLYP-D3(BJ) against ωB97M-V": {"on_each_member's_sign": {"agree": 3, "disagree": 0}, "on_each_pair's_order": {"agree": 3, "disagree": 0}, "mean_difference": 0.103, "mean_absolute_difference_as_percent_of_the_mean_size": 4.0, "mean_absolute_difference_in_changes_between_members_as_percent_of_their_mean_size": 6.4}}}]}